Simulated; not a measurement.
{"formula": "La2HfO5", "space_group": "Pnma", "property": "band gap", "method": {"name": "HSE06, without phonons or spin–orbit coupling, but for the values that name the coupling", "program": "dft"}, "notes": ["HSE06's band edges were sought on its k-mesh, at points where the ground state's bands lie at or near their edges, and where its own levels pointed to a narrower gap. So a place that symmetry doesn't fix is usually taken from those bands, and is only rough.", "The change that spin–orbit coupling makes to the gap is from HSE06 made self-consistent with it.", "Coordinates of k are in the reciprocal axes of the conventional cell."], "structure": {"cell": {"a": 11.179, "b": 3.945, "c": 11.897}, "sites": [["La", "4c", 0.1101, 0.25, 0.2212], ["La", "4c", 0.1324, 0.25, 0.5629], ["Hf", "4c", 0.179, 0.25, 0.8821], ["O", "4c", 0.0118, 0.25, 0.8403], ["O", "4c", 0.2304, 0.25, 0.046], ["O", "4c", 0.2642, 0.25, 0.3857], ["O", "4c", 0.2632, 0.25, 0.7327], ["O", "4c", 0.4966, 0.25, 0.1023]], "relaxed_in": "r²SCAN", "starting_structure": "a calculated one from the Materials Project"}, "values": {"band_gap_eV": 5.57, "gap_type": "indirect", "valence_top_at": "near k = (0.29, 0.31, 0)", "conduction_bottom_at": "Γ", "least_direct_gap_eV": 5.61, "least_direct_gap_at": "Γ", "band_gap_with_spin_orbit_eV": 5.56, "least_direct_gap_with_spin_orbit_eV": 5.61}, "ground_state": {"method": "r²SCAN", "program": "dft", "energy_above_hull_meV_per_atom": 30, "band_gap_eV": 4.59, "band_gap_with_spin_orbit_eV": 4.59, "magnetic_order": "none"}, "notes_on_the_results": {"on_the_method": {"known_error": "In our tests on crystals other than halides to which it gave 4 to 6 eV, HSE06 missed 14 measured band gaps by 0.4 eV on average, nearly always too narrow, and 28 edges of absorption by as much, either way."}}, "run_times": {"this_property": ["HSE06 single point with band energies, 2 runs (32 atoms): 31 s (6 k-points, bands at 1 k-point) and 61 s (12 k-points, bands at 7 k-points) on 16 vCPUs (AMD EPYC).", "HSE06+SOC single point with band energies (32 atoms, 6 k-points, bands at 1 k-point): 97 s on 32 vCPUs (AMD EPYC).", "Together these used 76 vCPU-minutes."]}}